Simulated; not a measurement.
{"material": "Al0.67Sc0.33N with La on 12.5% of the cation sites, stress-free", "wanted": "its permittivity, stiffness and piezoelectric constants", "series": ["Wurtzites with 6 La on cation sites, in a cell of 48 formula units, stress-free: the host changes", "Al0.67Sc0.33N with 6 X on cation sites, in a cell of 48 formula units, stress-free: the element X changes", "Al0.67Sc0.33N with n La on cation sites, in a cell of 48 formula units, stress-free: the number n changes"], "method": "Plane-wave PAW DFT in our DFT code, at 0 K, in a neutral periodic cell of 48 formula units, Al26Sc16La6N48, with a smooth cutoff centred at 570 eV (510 in HSE06). Structures were searched with the learned potential PET-MAD, and relaxed on the forces of r²SCAN+rVV10. The cations are in one fixed quasi-random arrangement. The cell's a and c are relaxed, and it keeps its hexagonal shape. Values in r²SCAN, PBEsol, LDA and HSE06 are each relaxed again in that functional, on its own lattice. Gaps are between the last filled and the first empty level on four k-points that include Γ, after a search for lower electronic states. Optical permittivities and Born charges are by perturbation theory, on k-points that our DFT code refines. The ions' harmonic response, the stiffness and the Berry phases are by finite differences on the k-point (¼, ¼, ¼), and in HSE06 on those four points.", "definitions": "Permittivities are relative and at fixed strain, stiffnesses are at fixed field, and piezoelectric constants are the proper ones. All are those of one domain, with no part from moving walls, hopping defects or a change of phase. Axis 3 is c, from a cation to the anion that it bonds along c, and the tensors are averaged about it. d33f = e33/C33 and e31f = e31 − e33·C13/C33 are a clamped film's, kt² = e33²/(e33² + ε₀·ε33·C33), and the sound speed is the longitudinal one at open circuit. The effective polar frequency is that at which one vibration with all the Born charges' strength would give the ions' part of the permittivity. The shifts are means along axis 3, for a field or a strain along it, and linearity is tested only there. Coordinations are Hoppe's effective ones.", "known_errors": ["Mean errors of r²SCAN+rVV10 against measurements at room temperature, with marks that were set beforehand: undoped wurtzites' stiffness, 5% on 15 values (mark 10%); undoped wurtzites' piezoelectric constants, 17% on 6 values (mark 20%); undoped wurtzites' static permittivity, 8% on 5 values (mark 15%); AlScN's stiffness, 5% on 14 values (mark 10%) and 8% on 6 changes with doping (mark 50%); AlScN's piezoelectric constants e, 10% on 11 values (mark 20%) and 22% on 2 changes with doping (mark 50%); AlScN's piezoelectric constants d, 13% on 7 values (mark 30%); d33 in wurtzite alloys other than AlScN, 57% on 4 values (mark 30%), which misses; their gain in d33, 37% on 6 changes with doping (mark 50%); AlN alloys' coupling, 36% on 7 values (mark 30%) and 65% on 2 changes with doping (mark 50%), which misses; AlN alloys' sound speed, 6% on 5 values (mark 7%) and 20% on 3 changes with doping (mark 50%); AlN alloys' static permittivity, 19% on 8 values (mark 20%); wurtzites' optical permittivity, 12% on 11 values (mark 10%) and 37% on 5 changes with doping (mark 50%), which misses.", "For AlN and its alloys alone, the sizes were off by these amounts: static permittivity −35 to +15% (9 values); constants e −13 to +24% (14 values); constants d −22 to +28% (9 values); coupling −4 to +94% (7 values); stiffness −16 to +14% (19 values); optical permittivity −6 to −3% (3 values).", "Most alloys' measured values are films' or resonators', and laboratories differ by up to about half, so that error may not all be the method's. Strained films, GaN's piezoelectric constants and hosts other than AlN, GaN and ZnO weren't checked against measurements.", "Against denser k-meshes, in three alloys, the semilocal permittivities, stiffnesses and e33 moved by 0.2% at most, and the shears' e by under 2%.", "In 8 polar cells VASP, along our DFT code's patterns of shifts, differed on average by 12.6% in the ions' part of ε33, 1.2% in e33 and 0.3% in C33.", "In 12 nitride alloys, the standard deviation between two or three quasi-random arrangements was 0 to 8% in e33, 1 to 12% in d33f and 0 to 5% in ε33."], "phases": {"wurtzite": {"static_permittivity_33": {"r²SCAN+rVV10": 15.83, "r²SCAN": 15.89, "PBEsol": 16.94, "LDA": 16.67, "HSE06": 15.46}, "static_permittivity_11": {"r²SCAN+rVV10": 12.07, "r²SCAN": 12.13, "PBEsol": 12.72, "LDA": 12.54, "HSE06": 11.67}, "optical_permittivity_33": {"r²SCAN+rVV10": 5.78, "r²SCAN": 5.74, "PBEsol": 6.38, "LDA": 6.35, "HSE06": 5.4}, "optical_permittivity_11": {"r²SCAN+rVV10": 5.63, "r²SCAN": 5.59, "PBEsol": 6.17, "LDA": 6.16, "HSE06": 5.25}, "e33_C_per_m2": {"r²SCAN+rVV10": 2.2, "r²SCAN": 2.11, "PBEsol": 2.35, "LDA": 2.46, "HSE06": 2.19}, "e31_C_per_m2": {"r²SCAN+rVV10": -0.71, "r²SCAN": -0.68, "PBEsol": -0.74, "LDA": -0.77, "HSE06": -0.7}, "e15_C_per_m2": {"r²SCAN+rVV10": -0.41, "r²SCAN": -0.38, "PBEsol": -0.41, "LDA": -0.44, "HSE06": -0.38}, "d33_pm_per_V": {"r²SCAN+rVV10": 20.2, "r²SCAN": 18.9, "PBEsol": 25.2, "LDA": 26.1, "HSE06": 20.1}, "d31_pm_per_V": {"r²SCAN+rVV10": -8.4, "r²SCAN": -7.9, "PBEsol": -10.3, "LDA": -10.6, "HSE06": -8.3}, "d15_pm_per_V": {"r²SCAN+rVV10": -5.3, "r²SCAN": -5.0, "PBEsol": -5.6, "LDA": -5.8, "HSE06": -4.7}, "d33f_pm_per_V": {"r²SCAN+rVV10": 10.69, "r²SCAN": 10.22, "PBEsol": 12.57, "LDA": 12.72, "HSE06": 10.64}, "e31f_C_per_m2": {"r²SCAN+rVV10": -1.97, "r²SCAN": -1.86, "PBEsol": -2.19, "LDA": -2.32, "HSE06": -1.95}, "thickness_coupling_kt2_percent": {"r²SCAN+rVV10": 14.4, "r²SCAN": 13.3, "PBEsol": 16.5, "LDA": 17.5, "HSE06": 14.6}, "C33_GPa": {"r²SCAN+rVV10": 206, "r²SCAN": 207, "PBEsol": 187, "LDA": 193, "HSE06": 206}, "C11_GPa": {"r²SCAN+rVV10": 232, "r²SCAN": 231, "PBEsol": 222, "LDA": 231, "HSE06": 236}, "C12_GPa": {"r²SCAN+rVV10": 137, "r²SCAN": 133, "PBEsol": 133, "LDA": 142, "HSE06": 133}, "C13_GPa": {"r²SCAN+rVV10": 117, "r²SCAN": 115, "PBEsol": 115, "LDA": 122, "HSE06": 117}, "C44_GPa": {"r²SCAN+rVV10": 77, "r²SCAN": 77, "PBEsol": 72, "LDA": 75, "HSE06": 80}, "sound_speed_along_c_km_per_s": {"r²SCAN+rVV10": 7.75, "r²SCAN": 7.75, "PBEsol": 7.47, "LDA": 7.55, "HSE06": 7.77}, "gap_eV": {"r²SCAN+rVV10": 2.8, "r²SCAN": 2.83, "PBEsol": 2.4, "LDA": 2.39, "HSE06": 3.66}, "lattice_constants_A": {"r²SCAN+rVV10": [3.372, 5.137], "r²SCAN": [3.377, 5.154], "PBEsol": [3.374, 5.113], "LDA": [3.348, 5.063], "HSE06": [3.375, 5.137]}, "what_explains_them_in_r²SCAN+rVV10": {"c_over_a": 1.524, "mean_u": 0.3974, "least_and_most_buckling_of_a_column_A": [0.26, 0.69], "volume_per_cation_site_A3": 25.29, "density_g_per_cm3": 4.003, "by_element": {"Al": {"coordination": 3.9, "bond_A": 1.921, "bader_charge_e": 2.48, "born_charge_11_33_e": [2.68, 2.72], "shift_against_N_pm_per_MV_per_cm": 0.33, "shift_against_N_pm_per_percent_of_strain": 0.92}, "Sc": {"coordination": 4.1, "bond_A": 2.106, "bader_charge_e": 1.88, "born_charge_11_33_e": [3.08, 3.37], "shift_against_N_pm_per_MV_per_cm": 0.55, "shift_against_N_pm_per_percent_of_strain": 2.11}, "La": {"coordination": 4.2, "bond_A": 2.355, "bader_charge_e": 1.8, "born_charge_11_33_e": [3.79, 3.88], "shift_against_N_pm_per_MV_per_cm": 0.58, "shift_against_N_pm_per_percent_of_strain": 1.76}, "N": {"coordination": 3.5, "bond_A": 1.983, "bader_charge_e": -2.19, "born_charge_11_33_e": [-2.96, -3.08]}}, "largest_shear_stress_that_the_held_shape_leaves_GPa": 0.6, "effective_polar_frequency_11_33_per_cm": [509, 426], "ions'_part_of_the_permittivity_33": {"linear": 10.06, "between fields of ±1 MV/cm": 10.02}, "with_the_ions_clamped": {"e33_C_per_m2": -0.62, "C33_GPa": 338}, "ions'_part_of_e33_C_per_m2": {"linear": 2.82, "between strains of ±0.5%": 2.82}}}}, "changes": {"from": "AlN with Sc on 33.3% of the cation sites, stress-free", "the wurtzite phase's static permittivity along c": {"r²SCAN+rVV10": 2.9, "r²SCAN": 3.0, "PBEsol": 3.03, "LDA": 2.91, "HSE06": 2.68, "methods_agree_on_the_sign": "yes"}, "the wurtzite phase's e33, in C/m²": {"r²SCAN+rVV10": -0.32, "r²SCAN": -0.3, "PBEsol": -0.34, "LDA": -0.39, "HSE06": -0.34, "methods_agree_on_the_sign": "yes"}, "the wurtzite phase's d33 with its plane clamped, in pm/V": {"r²SCAN+rVV10": -1.37, "r²SCAN": -1.1, "PBEsol": -1.95, "LDA": -2.57, "HSE06": -1.53, "methods_agree_on_the_sign": "yes"}, "the wurtzite phase's thickness coupling kt², in %": {"r²SCAN+rVV10": -6.6, "r²SCAN": -6.0, "PBEsol": -7.5, "LDA": -8.9, "HSE06": -6.8, "methods_agree_on_the_sign": "yes"}, "the wurtzite phase's C33, in GPa": {"r²SCAN+rVV10": -3, "r²SCAN": -6, "PBEsol": 2, "LDA": 6, "HSE06": -2, "methods_agree_on_the_sign": "no"}}, "r²SCAN+rVV10_structure_of_the_wurtzite_phase": {"cell_A": [[10.116, 0.0, 0.0], [0.0, 11.681, 0.0], [0.0, 0.0, 10.274]], "fractional_positions": {"Al": "0.9999 0.0064 0.0042; 0.1657 0.2334 0.0214; 0.9887 0.1510 0.2482; 0.9861 0.0048 0.4978; 0.9978 0.1458 0.7592; 0.1609 0.9318 0.2538; 0.0073 0.5124 0.5123; 0.9967 0.6751 0.7676; 0.1605 0.9233 0.7532; 0.3473 0.1614 0.2580; 0.5105 0.4041 0.2707; 0.5152 0.2396 0.5031; 0.3418 0.4975 0.0242; 0.4953 0.7595 0.9995; 0.5110 0.9229 0.2556; 0.4979 0.7546 0.4990; 0.5038 0.9136 0.7431; 0.8392 0.2338 0.0069; 0.6648 0.1630 0.2538; 0.6695 0.0069 0.4992; 0.8268 0.2287 0.5014; 0.6735 0.1532 0.7469; 0.8239 0.9335 0.2489; 0.6621 0.4994 0.4959; 0.6621 0.6800 0.7631; 0.8370 0.9266 0.7596", "Sc": "0.1750 0.4098 0.2322; 0.0038 0.4897 0.0082; 0.1694 0.7599 0.9747; 0.1570 0.7651 0.5214; 0.3271 0.9922 0.0133; 0.4925 0.2493 0.9928; 0.3412 0.9885 0.4782; 0.3368 0.1469 0.7481; 0.5011 0.4179 0.7146; 0.3375 0.6893 0.2355; 0.3435 0.5206 0.4688; 0.3491 0.6762 0.7487; 0.6616 0.0050 0.9929; 0.8354 0.3970 0.2628; 0.8269 0.7677 0.9820; 0.6507 0.6681 0.2387", "La": "0.1607 0.2471 0.4850; 0.1901 0.4134 0.7706; 0.0014 0.6821 0.2443; 0.8358 0.4017 0.7315; 0.6578 0.4901 0.9939; 0.8005 0.7605 0.5154", "N": "0.9960 0.9975 0.1894; 0.1668 0.2221 0.2120; 0.9701 0.1541 0.4290; 0.1605 0.4456 0.4415; 0.9975 0.9912 0.6879; 0.1558 0.2198 0.7117; 0.0026 0.1635 0.9509; 0.1852 0.4021 0.0108; 0.9954 0.4862 0.2024; 0.1839 0.7883 0.1742; 0.9977 0.6673 0.4727; 0.1422 0.9311 0.4371; 0.0117 0.5259 0.7009; 0.1581 0.7597 0.7322; 0.9965 0.6649 0.9581; 0.1516 0.9361 0.9346; 0.3398 0.0011 0.2249; 0.5032 0.2492 0.2028; 0.3669 0.1607 0.4427; 0.5147 0.3998 0.4600; 0.3329 0.9757 0.6881; 0.5182 0.2335 0.6898; 0.3220 0.1606 0.9555; 0.4575 0.4118 0.9183; 0.3636 0.5005 0.2137; 0.4993 0.7768 0.1807; 0.3313 0.7028 0.4456; 0.5294 0.9084 0.4404; 0.3475 0.5205 0.6667; 0.5226 0.7617 0.6834; 0.3463 0.6556 0.9620; 0.4911 0.9094 0.9286; 0.6594 0.0091 0.1971; 0.8293 0.2243 0.1916; 0.6670 0.1639 0.4414; 0.8362 0.4102 0.4758; 0.6678 0.9935 0.6938; 0.8385 0.2042 0.6826; 0.6758 0.1748 0.9323; 0.8520 0.3877 0.9631; 0.6641 0.4836 0.2207; 0.8066 0.7783 0.1963; 0.6223 0.6474 0.4346; 0.8278 0.9437 0.4334; 0.6590 0.5298 0.6899; 0.8325 0.7598 0.7491; 0.6483 0.6852 0.9460; 0.8427 0.9421 0.9404"}}, "run_times": ["one phase's search with PET-MAD, and its r²SCAN+rVV10 relaxations in our DFT code, 2 runs (96 atoms): 187 to 308 s each on 8 vCPUs (AMD EPYC).", "r²SCAN+rVV10 relaxations and responses to fields and strains, for 1 phase, in our DFT code (96 atoms): 1,040 s on 16 vCPUs (AMD EPYC).", "the phases relaxed again in r²SCAN, in our DFT code, with steps from PET-MAD (96 atoms): 76 s on 8 vCPUs (AMD EPYC).", "r²SCAN relaxations and responses to fields and strains, for 1 phase, in our DFT code (96 atoms): 1,074 s on 16 vCPUs (Intel Xeon).", "the phases relaxed again in PBEsol, in our DFT code, with steps from PET-MAD (96 atoms): 65 s on 8 vCPUs (AMD EPYC).", "PBEsol relaxations and responses to fields and strains, for 1 phase, in our DFT code (96 atoms): 459 s on 16 vCPUs (AMD EPYC).", "the phases relaxed again in LDA, in our DFT code, with steps from PET-MAD (96 atoms): 68 s on 8 vCPUs (AMD EPYC).", "LDA relaxations and responses to fields and strains, for 1 phase, in our DFT code (96 atoms): 503 s on 16 vCPUs (AMD EPYC).", "HSE06 relaxations and responses to fields and strains, for 1 phase, in our DFT code (96 atoms): 172 s on one H200."]}